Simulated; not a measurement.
{"formula": "Na5MoO4N", "space_group": "Cmcm", "property": "orbital make-up of the electronic states", "method": {"name": "r²SCAN, with Löwdin's projections of the states", "program": "our DFT code", "known_error": "In our tests on 61 crystals, our DFT code and VASP agreed within 0.05 eV on a centre and 1 point on a share nine times in ten, but another choice of orbitals often changes a share by 10 to 60% of itself, and typically moves a centre by 0.1 eV, or by 0.3 for an early metal's d and 0.7 for a metal's p."}, "notes": ["Our DFT code projects the states on free atoms' orbitals, made orthogonal by Löwdin's method, and our own script averages over energy, so counts and shares are approximate.", "A shell's centre is the mean energy of the middle 80% of its filled states, over all its element's atoms, and its marks are the means around their 10% and 90% points. Its count includes its share of the bonds, so a formally empty shell has one too.", "What a shell has below the lowest energy that is counted, as in the 2s bands of N, O and F, is left out, so its count can be short.", "Energies are from the valence-band top, and states are counted down to −12 eV. A shell may have gaps between its marks, so its centre is a mean and needn't be a level. Weight in a distant band can pull a mark far out, and the centre too.", "The shares of the highest filled and the lowest empty state are means over any states that are degenerate with them. Those within 0.3 eV can differ, since a flatter band nearby can outweigh that state.", "The rest of the states lies in shells that aren't named, such as most elements' outer s, or in no orbital, as between the atoms. Most metals' empty p shells aren't projected on, so their neighbours' counts and shares take in part of that weight.", "The remaining notes are on the crystal's structure and ground state.", "The gap in r²SCAN is typically 20 to 30% too narrow, by our tests."], "values": {"filled_shells": {"Mo 4d": {"electrons_per_atom": 3.6, "centre_eV": -3.45, "lower_mark_eV": -3.8, "upper_mark_eV": -2.4}, "O 2p": {"electrons_per_atom": 5.1, "centre_eV": -1.69, "lower_mark_eV": -3.6, "upper_mark_eV": -0.2}, "N 2p": {"electrons_per_atom": 4.1, "centre_eV": -1.24, "lower_mark_eV": -3.4, "upper_mark_eV": -0.2}}, "shares_within_0.3_eV_of_the_valence_band_top_percent": {"O 2p": 76, "N 2p": 20, "Mo 4d": 1, "the rest": 2}, "shares_within_0.3_eV_of_the_conduction_band_bottom_percent": {"Mo 4d": 64, "O 2p": 27, "the rest": 9}, "shares_of_the_highest_filled_state_percent": {"O 2p": 99, "the rest": 1}, "shares_of_the_lowest_empty_state_percent": {"Mo 4d": 64, "O 2p": 22, "the rest": 14}}, "structure": {"cell": {"a": 9.766, "b": 5.772, "c": 10.647}, "sites": [["Na", "4a", 0, 0, 0], ["Na", "8e", 0.3095, 0, 0], ["Na", "8g", 0.1883, 0.142, 0.25], ["Mo", "4c", 0, 0.7082, 0.25], ["O", "16h", 0.1376, 0.1958, 0.6274], ["N", "4c", 0, 0.4069, 0.25]], "relaxed_in": "r²SCAN", "starting_structure": "a calculated one from the Materials Project"}, "ground_state": {"method": "r²SCAN", "program": "our DFT code", "energy_above_hull_meV_per_atom": 0, "magnetic_order": "none"}, "run_times": {"this_property": ["Our DFT code, r²SCAN single point with density of states (22 atoms, 75 k-points, 726-point k-mesh for the density of states): 23 s on 16 vCPUs (AMD EPYC)."]}}